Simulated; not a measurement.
{"formula": "MgCuP", "space_group": "Pnma", "property": "point defect", "of": {"defect": "Li on Mg's site"}, "method": {"name": "HSE06 supercell at one k-point, with the atoms held where r²SCAN left them after a search in PBEsol, and corrected for its size", "program": "VASP 6.6.1, with our DFT code for the band gap and the permittivities, and pydefect 0.10.1 for the correction", "known_error": "Only two deep acceptors' levels were checked, which were 0.06 and 0.13 eV deeper than measured."}, "notes": ["Charges from +1 to −1 were calculated, in a supercell of 48 atoms whose images lie 9.6 Å apart. There, at one mean-value k-point, away from Γ, VASP relaxed six defect structures with PBEsol, and then, with r²SCAN, the best at each charge that the defect held. A relaxation stops, often at its first step in the second functional, once it is predicted to gain under 4 meV more in the first or 8 meV in the second, and that gain is counted. One that runs out of steps may have up to 50 meV left. The size correction (after Kumagai and Oba) uses a static permittivity of 20 to 23 by axis.", "Only the nearest neighbours are listed, so longer bonds may be left out.", "A shallow level's depth isn't the hybrid's own, since the model takes its mass and permittivity from the study in r²SCAN."], "caution": "Some of these results are doubtful; see the notes after them.", "values": {"host_band_gap_eV": 0.49, "stable_charges": [0, -1], "transition_levels": [{"charges": "0/-1", "above_valence_band_eV": 0.01, "below_conduction_band_eV": 0.48, "kind": "shallow acceptor"}]}, "structure": {"cell": {"a": 6.494, "b": 3.824, "c": 7.089}, "sites": [["Mg", "4c", 0.0311, 0.25, 0.1802], ["Cu", "4c", 0.1253, 0.25, 0.5615], ["P", "4c", 0.2537, 0.25, 0.8785]], "relaxed_in": "r²SCAN", "starting_structure": "a calculated one from the Materials Project"}, "ground_state": {"method": "r²SCAN", "program": "our DFT code", "energy_above_hull_meV_per_atom": 0, "magnetic_order": "none"}, "notes_on_the_results": {"notes": ["VASP then ran HSE06 on two of the defect's structures and on the perfect cell, with the atoms held. Those are the states that were stable in r²SCAN or might become so, and the hybrid hasn't tested any other charge. The valence-band top is the perfect cell's highest level, moved by r²SCAN's step from its k-point to the true top, and the gap of 0.5 eV is HSE06's by our DFT code.", "As the Fermi level rises through the gap, the defect's charge goes from 0 to −1. (0/−1) is shallow: no deeper state of its hole was found, and a hydrogen-like model with a calculated band mass of 0.4 free-electron masses binds it by roughly 0.012 eV. No positive state was found to be stable in the gap.", "Counting from the valence-band top, the study from r²SCAN's energies, in the same gap, has (0/−1) shallow, about 0.012 eV from the valence-band top by a hydrogen-like model.", "At a charge of −1, it has 5 P at 2.57 to 2.76 Å and 6 Cu at 2.73 to 3.12 Å, where Mg had 5 P at 2.58 to 2.75 Å and 6 Cu at 2.77 to 3.14 Å.", "In HSE06 some of the charge is in a band at a charge of 0, so that state is left out.", "These further numbers aren't settled. A state at a charge of 0 isn't counted, since some of the charge is in a band. If it is counted, then by HSE06's own states, at 0 and −1, (0/−1) lies 0.12 eV inside the valence band. The energy of so spread a hole depends on the cell. At its one k-point, the perfect crystal's highest filled level lies 0.46 eV below the valence-band top, and the hole gains up to 0.19 eV by exchange with itself.", "The remaining notes are on the crystal's structure and ground state.", "In r²SCAN, a gap as narrow as this crystal's is often half the real one, or less."]}, "run_times": {"this_property": ["Our DFT code, r²SCAN single point (12 atoms, 54 k-points): 8 s on 4 vCPUs (AMD EPYC).", "Our DFT code, HSE06 single point with band energies (12 atoms, 108 k-points, bands at 3 k-points): 89 s on 16 vCPUs (AMD EPYC).", "Our DFT code, r²SCAN single point with band energies (12 atoms, 108 k-points, bands at 4 k-points): 9 s on 4 vCPUs (AMD EPYC).", "Our DFT code, r²SCAN DFPT Γ-point phonons, permittivity and Born charges with their ground state (12 atoms, 128 k-points, 432-point k-mesh for the density and further k-points of its own for the field's response): 1.9 min on 16 vCPUs (AMD EPYC).", "pydefect, finite-size charge corrections, 6 runs: 2 to 3 s each on 4 vCPUs, summing to 14 s.", "Its runs, timed or not, include those on the perfect crystal, and the semilocal search for the defect's structures."]}}